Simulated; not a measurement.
{"formula": "Sc5In3", "space_group": "P6_3/mcm", "property": "orbital make-up of the electronic states", "method": {"name": "r²SCAN, with Löwdin's projections of the states", "program": "our DFT code", "known_error": "In our tests on 61 crystals, our DFT code and VASP agreed within 0.05 eV on a centre and 1 point on a share nine times in ten, but another choice of orbitals often changes a share by 10 to 60% of itself, and typically moves a centre by 0.1 eV, or by 0.3 for an early metal's d and 0.7 for a metal's p."}, "notes": ["Our DFT code projects the states on free atoms' orbitals, made orthogonal by Löwdin's method, and our own script averages over energy, so counts and shares are approximate.", "A shell's centre is the mean energy of the middle 80% of its filled states, over all its element's atoms, and its marks are the means around their 10% and 90% points. Its count includes its share of the bonds, so a formally empty shell has one too.", "Energies are from the Fermi level, and states are counted down to −17 eV. A shell may have gaps between its marks, so its centre is a mean and needn't be a level. Weight in a distant band can pull a mark far out, and the centre too.", "Densities of states are of both spins, and are converged to about 5%, except beside narrow peaks and in dips. Those at the Fermi level are averaged over about 0.1 eV, so beside a steep edge they take in its tail.", "The rest of the states lies in shells that aren't named, such as most elements' outer s, or in no orbital, as between the atoms. Most metals' empty p shells aren't projected on, so their neighbours' counts and shares take in part of that weight.", "The d shell of Sc is wide enough to take in part of the neighbours' states, so its weight in the filled states and at the Fermi level can be too high.", "These states are calculated without spin–orbit coupling, which would split In 5p."], "structure": {"cell": {"a": 8.52, "c": 6.08}, "sites": [["Sc", "4d", "1/3", "2/3", 0], ["Sc", "6g", 0.236, 0, 0.25], ["In", "6g", 0.6002, 0, 0.25]], "relaxed_in": "r²SCAN", "starting_structure": "a calculated one from the Alexandria database"}, "values": {"filled_shells": {"Sc 3d": {"electrons_per_atom": 1.7, "centre_eV": -0.99, "lower_mark_eV": -3.9, "upper_mark_eV": -0.1}, "In 5s": {"electrons_per_atom": 1.3, "centre_eV": -5.53, "lower_mark_eV": -7.0, "upper_mark_eV": -2.8}, "In 5p": {"electrons_per_atom": 2.8, "centre_eV": -1.61, "lower_mark_eV": -4.1, "upper_mark_eV": -0.3}}, "states_at_the_fermi_level_per_eV_per_atom": 1.12, "mean_states_per_eV_per_atom_in_ranges_from_the_fermi_level": {"−1.5 to 0 eV": 0.98, "−0.3 to 0 eV": 1.36, "0 to 0.3 eV": 0.78, "0 to 1.5 eV": 0.99}, "shares_at_the_fermi_level_percent": {"Sc 3d": 74, "In 5p": 21, "In 5s": 1, "the rest": 4}, "states_at_the_fermi_level_per_eV_per_atom_of_its_element": {"Sc 3d": 1.33, "In 5s": 0.015, "In 5p": 0.62}}, "ground_state": {"method": "r²SCAN", "program": "our DFT code", "energy_above_hull_meV_per_atom": 41, "magnetic_order": "none"}, "notes_on_the_results": {"notes": ["Within 1.5 eV of the Fermi level the density of states, per eV and atom and averaged over about 0.1 eV, is highest (1.47) at +1.25 eV. Within 1.5 eV of the Fermi level it is lowest (0.45) at the lower end of that range."]}, "run_times": {"this_property": ["Our DFT code, r²SCAN single point with density of states (16 atoms, 150 k-points, 891-point k-mesh for the density of states): 17 s on 16 vCPUs (AMD EPYC)."]}}